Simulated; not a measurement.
{"formula": "Bi14O16(SeO4)5", "space_group": "C2", "property": "spin–orbit splittings at the band edges", "method": {"name": "r²SCAN with spin–orbit coupling", "program": "dft", "known_error": "In our tests on 11 semiconductors with no atom heavier than tellurium, r²SCAN's split-off energies were typically 5% under the measured ones (in Carrier and Wei, arXiv:cond-mat/0403409), while its gaps are usually too narrow, and its spin splittings have had only one test against measurement (Sakano et al., arXiv:1205.3005)."}, "notes": ["The bands, and so the gap, were made self-consistent with spin–orbit coupling, with no atom moved.", "Coordinates of k are in the reciprocal axes of the conventional cell.", "The remaining notes are on the crystal's structure and ground state.", "With spin–orbit coupling a gap in r²SCAN is usually too narrow, so it needn't be nearer the real one than the gap without."], "caution": "The crystal's structure or ground state is in some doubt; see the notes after the results.", "structure": {"cell": {"a": 35.095, "b": 5.72, "c": 8.316, "beta": 101.44}, "sites": [["Bi", "4c", 0.0262, 0.0028, 0.3217], ["Bi", "4c", 0.0513, 0.499, 0.6129], ["Bi", "4c", 0.1021, 0.4945, 0.2621], ["Bi", "4c", 0.1314, 0.9895, 0.5538], ["Bi", "4c", 0.1788, 0.0031, 0.2172], ["Bi", "4c", 0.2107, 0.5707, 0.5323], ["Bi", "4c", 0.2441, 0, 0.8178], ["Se", "2a", 0, 0.4949, 0], ["Se", "4c", 0.0796, 0.0038, 0.938], ["Se", "4c", 0.1682, 0.5238, 0.893], ["O", "2b", 0, 0.2317, 0.5], ["O", "2b", 0, 0.7249, 0.5], ["O", "4c", 0.0132, 0.3366, 0.8538], ["O", "4c", 0.0356, 0.6575, 0.1016], ["O", "4c", 0.0443, 0.8658, 0.8116], ["O", "4c", 0.0669, 0.1319, 0.0991], ["O", "4c", 0.0732, 0.2731, 0.4307], ["O", "4c", 0.0778, 0.7592, 0.4444], ["O", "4c", 0.0967, 0.1939, 0.823], ["O", "4c", 0.1139, 0.8183, 0.0203], ["O", "4c", 0.1344, 0.5819, 0.7304], ["O", "4c", 0.1479, 0.2227, 0.3695], ["O", "4c", 0.1519, 0.7395, 0.3828], ["O", "4c", 0.1575, 0.4089, 0.0602], ["O", "4c", 0.1938, 0.7643, 0.9525], ["O", "4c", 0.1997, 0.9244, 0.6181], ["O", "4c", 0.1992, 0.3426, 0.8296], ["O", "4c", 0.2295, 0.7376, 0.3308], ["O", "4c", 0.232, 0.2197, 0.3066]], "relaxed_in": "r²SCAN", "starting_structure": "a guess, made by putting other elements into another crystal's structure, and relaxing or resizing it with learned potentials"}, "values": {"r²SCAN_gap_without_the_coupling_eV": 3.06, "r²SCAN_gap_with_the_coupling_eV": 2.67, "valence_top_at": "near k = (0.67, 0, −0.46)", "conduction_bottom_at": "near k = (0.67, 0, −0.46)", "valence_spin_splitting_meV": 3, "conduction_spin_splitting_meV": 15, "conduction_spin_splitting_coefficient_α_eV_Å": 0.15}, "ground_state": {"method": "r²SCAN", "program": "dft", "energy_above_hull_meV_per_atom": 0, "magnetic_order": "none"}, "notes_on_the_results": {"notes": ["Without the coupling, neither edge is a threefold level that lies clear of the other bands, so no split-off energy is given.", "Spins at the valence edge: the band's two branches lie 3.0 meV apart. The edge lies 0.097 Å⁻¹ from the zone-boundary point k = (0, 0, 0.5), where time reversal makes them meet, and 3.5 meV higher than the band there. That is more than the splitting, so the edge has been moved by something else, and no linear coefficient describes it.", "Spins at the conduction edge: the band's two branches lie 15 meV apart. The edge lies 0.063 Å⁻¹ from the zone-boundary point k = (1, 0, −0.5), where time reversal makes them meet, and 6.2 meV lower than the band there. Near that point they part by 2αk, with a linear coefficient α of 0.15 eV Å across [0 0 1] and next to nothing along it. The spins point towards the point or away from it, in a radial pattern. Their component along any one axis makes up at most 52% of their squared length, with each direction of k weighted by its splitting squared. Rashba's pattern makes up 3% of the spins' squared length, with the same weights.", "The remaining notes are on the crystal's structure and ground state.", "The ground state's band edges weren't searched for again with spin–orbit coupling, so its gap with that may be too wide.", "Without spin–orbit coupling, a wide gap in r²SCAN of an oxide of Bi is typically within about 10% of the measured edge of absorption."]}, "run_times": {"this_property": ["r²SCAN+SOC single point with band energies (55 atoms, 15 k-points, with a search for the band edges over many further k-points): 6.7 min on 16 vCPUs (AMD EPYC)."]}}